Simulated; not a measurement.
{"formula": "CoAsO4", "space_group": "C2/m", "property": "band gap under pressure", "method": {"name": "r²SCAN+U+rVV10 (U = 2.3 eV on Co), from cells of slightly less and more volume with the shape and atoms relaxed, at 0 K", "program": "dft", "known_error": "In our tests of r²SCAN on nine mostly stiff crystals without moments, the gap's dE/d ln V was on average 1.0 eV from the measured one and its dE/dP 7 meV per GPa, though a soft crystal's error per GPa can be many times that."}, "notes": ["Its molecules, chains or layers are only weakly bound to one another, so the modulus, and any slope per GPa, is rough.", "The remaining notes are on the crystal's structure and ground state.", "In a compound of low-spin Fe, Co or Ni without moments, the gap in r²SCAN+U+rVV10 can be too wide as well as too narrow."], "caution": "Some of these results are doubtful; see the notes after them.", "structure": {"cell": {"a": 10.242, "b": 2.823, "c": 4.839, "beta": 118.79}, "sites": [["Co", "2a", 0, 0, 0], ["As", "2d", 0, 0.5, 0.5], ["O", "4i", 0.1095, 0, 0.4505], ["O", "4i", 0.3972, 0, 0.0756]], "relaxed_in": "r²SCAN+U+rVV10 (U = 2.3 eV on Co)", "starting_structure": "a calculated one from the Alexandria database"}, "values": {"gap_slope_with_pressure_meV_per_GPa": -12.5, "gap_slope_with_log_volume_eV": 0.52, "least_direct_gap_slope_with_log_volume_eV": 0.02, "hydrostatic_bulk_modulus_GPa": 42.0}, "ground_state": {"method": "r²SCAN+U+rVV10", "program": "dft", "energy_above_hull_meV_per_atom": 87, "band_gap_eV": 2.83, "magnetic_order": "none"}, "notes_on_the_results": {"notes": ["With 2% less and more volume (steps of 0.02 in ln V), and the shape and atoms relaxed, the pressure changes by +0.95 and −0.72 GPa, which is a bulk modulus of 42.0 GPa. Each 1% of volume changes a by 0.72%, b by 0.05% and c by 0.05%, and the angles too.", "The r²SCAN+U+rVV10 gap changes by −11 meV when squeezed and by +10 meV when stretched, so dE/d ln V is 0.52 eV and dE/dP is −12.5 meV per GPa.", "The least direct gap changes by −1 meV when squeezed and by 0 meV when stretched, so its dE/d ln V is 0.02 eV and its dE/dP is −0.5 meV per GPa.", "A slope of under 1 eV in the volume is within the method's error, so even its sign is unsure.", "The remaining notes are on the crystal's structure and ground state.", "Another structure of this formula, one built by analogy with a form of RhAsO₄, in space group I4_1md, lies 68 meV per atom below the crystal."]}, "run_times": {"this_property": ["r²SCAN+U+rVV10 relaxation in a fixed cell, 9 runs (6 atoms, 648 k-points): from 6 s (1 step) to 11 s (4 steps) on 16 vCPUs (AMD EPYC), summing to 78 s.", "r²SCAN+U+rVV10 single point with band energies, 3 runs (6 atoms, 648 k-points, bands at 108 k-points): 11 to 12 s each on 4 vCPUs (AMD EPYC), summing to 34 s.", "Together these used 23 vCPU-minutes."]}}